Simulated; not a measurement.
{"formula": "LaMn2B6", "space_group": "Immm", "property": "orbital make-up of the electronic states", "method": {"name": "r²SCAN, with Löwdin's projections of the states", "program": "our DFT code", "known_error": "In our tests on 61 crystals, our DFT code and VASP agreed within 0.05 eV on a centre and 1 point on a share nine times in ten, but another choice of orbitals often changes a share by 10 to 60% of itself, and typically moves a centre by 0.1 eV, or by 0.3 for an early metal's d and 0.7 for a metal's p."}, "notes": ["Our DFT code projects the states on free atoms' orbitals, made orthogonal by Löwdin's method, and our own script averages over energy, so counts and shares are approximate.", "A shell's centre is the mean energy of the middle 80% of its filled states, over all its element's atoms, and its marks are the means around their 10% and 90% points. Its count includes its share of the bonds, so a formally empty shell has one too.", "Energies are from the Fermi level, and states are counted down to −12 eV, or −17 for La 5d and B 2p. A shell may have gaps between its marks, so its centre is a mean and needn't be a level. Weight in a distant band can pull a mark far out, and the centre too.", "Densities of states are of both spins, and are converged to about 5%, except beside narrow peaks and in dips. Those at the Fermi level are averaged over about 0.1 eV, so beside a steep edge they take in its tail.", "The rest of the states lies in shells that aren't named, such as most elements' outer s, or in no orbital, as between the atoms. Most metals' empty p shells aren't projected on, so their neighbours' counts and shares take in part of that weight.", "The d shell of La is wide enough to take in part of the neighbours' states, so its weight in the filled states and at the Fermi level can be too high.", "The f shell of La is empty in the free atom, so its count is mixed in from other states, and its weight in the filled states and at the Fermi level depends much on the projection.", "The remaining notes are on the crystal's structure and ground state.", "r²SCAN can give a metal moments that are too large, or that the real one lacks, and can choose the wrong order."], "structure": {"cell": {"a": 3.137, "b": 6.652, "c": 8.338}, "sites": [["La", "2a", 0, 0, 0], ["Mn", "4j", 0.5, 0, 0.3436], ["B", "4h", 0, 0.1363, 0.5], ["B", "8l", 0, 0.2308, 0.3018]], "relaxed_in": "r²SCAN", "starting_structure": "a calculated one, made by putting other elements into a structure from the Materials Project or the Crystallography Open Database and relaxing it with the learned potential PET-OMat"}, "values": {"filled_shells": {"La 5d": {"electrons_per_atom": 2.1, "centre_eV": -4.08, "lower_mark_eV": -10.6, "upper_mark_eV": -0.7}, "La 4f": {"electrons_per_atom": 0.3, "centre_eV": -2.2, "lower_mark_eV": -6.7, "upper_mark_eV": -0.3}, "Mn 3d": {"electrons_per_atom": 5.7, "centre_eV": -2.85, "lower_mark_eV": -6.0, "upper_mark_eV": -0.8}, "B 2p": {"electrons_per_atom": 2.5, "centre_eV": -4.89, "lower_mark_eV": -10.0, "upper_mark_eV": -1.6}}, "states_at_the_fermi_level_per_eV_per_atom": 0.25, "mean_states_per_eV_per_atom_in_ranges_from_the_fermi_level": {"−1.5 to 0 eV": 0.34, "−0.3 to 0 eV": 0.22, "0 to 0.3 eV": 0.31, "0 to 1.5 eV": 0.33}, "shares_at_the_fermi_level_percent": {"Mn 3d": 50, "B 2p": 31, "La 5d": 9, "La 4f": 5, "the rest": 5}, "states_at_the_fermi_level_per_eV_per_atom_of_its_element": {"La 5d": 0.19, "La 4f": 0.11, "Mn 3d": 0.55, "B 2p": 0.12}}, "ground_state": {"method": "r²SCAN", "program": "our DFT code", "energy_above_hull_meV_per_atom": 30, "magnetic_order": "antiferromagnetic"}, "notes_on_the_results": {"notes": ["Within 1.5 eV of the Fermi level the density of states, per eV and atom and averaged over about 0.1 eV, is highest (0.53) at −1.10 eV. Within 1.5 eV of the Fermi level it is lowest (0.20) at +0.85 eV."]}, "run_times": {"this_property": ["Our DFT code, r²SCAN single point with density of states (18 atoms, 330 k-points, 1,680-point k-mesh for the density of states, spin-polarised): 43 s on 16 vCPUs (AMD EPYC)."]}}